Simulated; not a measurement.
{"formula": "Ti2VCo3", "space_group": "P4/mmm", "property": "orbital make-up of the electronic states", "method": {"name": "r²SCAN, with Löwdin's projections of the states", "program": "our DFT code", "known_error": "In our tests on 61 crystals, our DFT code and VASP agreed within 0.05 eV on a centre and 1 point on a share nine times in ten, but another choice of orbitals often changes a share by 10 to 60% of itself, and typically moves a centre by 0.1 eV, or by 0.3 for an early metal's d and 0.7 for a metal's p."}, "notes": ["Our DFT code projects the states on free atoms' orbitals, made orthogonal by Löwdin's method, and our own script averages over energy, so counts and shares are approximate.", "A shell's centre is the mean energy of the middle 80% of its filled states, over all its element's atoms, and its marks are the means around their 10% and 90% points. Its count includes its share of the bonds, so a formally empty shell has one too.", "Energies are from the Fermi level, and states are counted down to −12 eV, or −17 for Ti 3d and V 3d. A shell may have gaps between its marks, so its centre is a mean and needn't be a level. Weight in a distant band can pull a mark far out, and the centre too.", "Densities of states are of both spins, and are converged to about 5%, except beside narrow peaks and in dips. Those at the Fermi level are averaged over about 0.1 eV, so beside a steep edge they take in its tail.", "The rest of the states lies in shells that aren't named, such as most elements' outer s, or in no orbital, as between the atoms. Most metals' empty p shells aren't projected on, so their neighbours' counts and shares take in part of that weight.", "The remaining notes are on the crystal's structure and ground state.", "r²SCAN puts the magnetic metals Cr, Fe and Co too low in energy beside many of their compounds, so one that has been made can seem unstable, most of all where that element is among its competing phases.", "r²SCAN can give a metal moments that are too large, or that the real one lacks, and can choose the wrong order."], "values": {"filled_shells": {"Ti 3d": {"electrons_per_atom": 3.0, "centre_eV": -2.37, "lower_mark_eV": -4.2, "upper_mark_eV": -0.6}, "V 3d": {"electrons_per_atom": 4.0, "centre_eV": -1.85, "lower_mark_eV": -4.1, "upper_mark_eV": -0.4}, "Co 3d": {"electrons_per_atom": 7.8, "centre_eV": -2.57, "lower_mark_eV": -4.0, "upper_mark_eV": -1.3}}, "states_at_the_fermi_level_per_eV_per_atom": 0.44, "mean_states_per_eV_per_atom_in_ranges_from_the_fermi_level": {"−1.5 to 0 eV": 0.91, "−0.3 to 0 eV": 0.61, "0 to 0.3 eV": 0.51, "0 to 1.5 eV": 1.2}, "shares_at_the_fermi_level_percent": {"Ti 3d": 39, "V 3d": 24, "Co 3d": 18, "the rest": 19}, "states_at_the_fermi_level_per_eV_per_atom_of_its_element": {"Ti 3d": 0.51, "V 3d": 0.63, "Co 3d": 0.16}}, "structure": {"cell": {"a": 2.965, "c": 8.807}, "sites": [["Ti", "2g", 0, 0, 0.3288], ["V", "1a", 0, 0, 0], ["Co", "1d", 0.5, 0.5, 0.5], ["Co", "2h", 0.5, 0.5, 0.1628]], "relaxed_in": "r²SCAN", "starting_structure": "a calculated one from the Alexandria database"}, "ground_state": {"method": "r²SCAN", "program": "our DFT code", "energy_above_hull_meV_per_atom": 4, "magnetic_order": "ferromagnetic"}, "notes_on_the_results": {"notes": ["Within 1.5 eV of the Fermi level the density of states, per eV and atom and averaged over about 0.1 eV, is highest (2.36) at +1.40 eV. Within 1.5 eV of the Fermi level it is lowest (0.44) at the Fermi level."]}, "run_times": {"this_property": ["Our DFT code, r²SCAN single point with density of states (6 atoms, 576 k-points, 3,872-point k-mesh for the density of states, spin-polarised): 17 s on 16 vCPUs (AMD EPYC)."]}}